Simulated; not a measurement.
{"material": "amorphous Hf₆₁Sc₃₉ oxide", "family": "amorphous high-κ oxides", "design": {"base": "Hf", "second": "Sc", "second_percent": 39, "third": null, "third_percent": 0, "fourth": null, "fourth_percent": 0, "nitrogen": 0}, "nominal_atomic_percent": {"Hf": 21.75, "O": 64.35, "Sc": 13.9}, "method": "One cell of this glass, which learned potentials quenched from the melt and DFT then relaxed. One cell's values scatter about the glass's. Springs kept the hot anions from pairing. So fast a quench leaves more disorder than a real glass has, and the composition may really crystallise or unmix. VASP then calculated the cells in r²SCAN+rVV10 at one k-point, without spin. A cell counts as relaxed if no force is over 0.15 eV/Å. A learned potential proposes how the ions follow a strain or a field, and directions in which it slides are pinned. That can leave one cell's modulus a fifth too high. The moduli are Voigt's averages, an upper bound. Neighbours are counted within 1.32 times the cation's usual distance to its three nearest anions, and their means are over the cations. The mean bond length averages each kind of bond's median. The formation energy is from the elements' crystals and molecules, whose runs had their own cutoff and k-meshes, with no correction. The electrons' responses are plain r²SCAN's. The spectrum is of independent electrons on a finer mesh, with the empty bands raised by HSE06's shift. Tauc's line is fitted where α is 30,000 to 200,000 per cm, and no gap is given where it ends well below the cells' lowest transitions. The index is at 633 nm, from ε∞ in a finite field, with that spectrum's dispersion.", "check_against_measurements": {"summary": "Against measurements on dense films and bulk glasses of oxides and oxynitrides, this method's mean error, and its root-mean-square error in a change, were: density 1% low and 5% (45 cases); Young's modulus 18% low and 21% (29 cases); index 1% high and 3% (34 cases); dielectric constant κ 3% low and 37% (76 cases); Tauc gap 13% low and 23% (31 cases, and 1 with no value). Over amorphous materials of all sorts, they were 1% high and 2% for 50 bond lengths, and 1% high and 13% for 53 coordination numbers. No formation energy or thermal conductivity was compared.", "properties": {"density": {"bar": "met", "least_change_taken_as_resolved": "12%"}, "Young's modulus": {"bar": "missed, with an error in a change of 21% (23% among films), against a bar of 11% and 64% for predicting no change", "least_change_taken_as_resolved": "26%"}, "refractive index": {"bar": "missed, with an error in a change of 4.1% among films, against a bar of 3.5% and 19% for predicting no change", "least_change_taken_as_resolved": "7%"}, "dielectric constant κ": {"bar": "missed, with an error in a change of 37% (45% among films), against a bar of 15% and 90% for predicting no change", "least_change_taken_as_resolved": "57%"}, "Tauc gap": {"bar": "missed, with an error in a change of 23%, against a bar of 9% and 39% for predicting no change", "least_change_taken_as_resolved": "26%"}, "mean bond length": {"bar": "missed, with an error in a change of 2.7% among films, against a bar of 2% and 22% for predicting no change", "least_change_taken_as_resolved": "4%"}, "mean coordination number": {"bar": "missed, with an error in a change of 13% (15% among films), against a bar of 10% and 69% for predicting no change", "least_change_taken_as_resolved": "17%"}}}, "atoms_in_the_cell": {"Hf": 22, "O": 65, "Sc": 14}, "density_g_per_cm3": 7.54, "youngs_modulus_gpa": 133.706, "mean_coordination": 6.139, "mean_bond_length_angstrom": 2.109, "formation_energy_ev_per_atom": -3.758, "static_dielectric_constant": 20.437, "refractive_index": 2.096, "tauc_gap_ev": 5.491, "bulk_modulus_gpa": 120.261, "shear_modulus_gpa": 50.85, "electronic_dielectric_constant": 4.26, "hse06_gap_between_levels_at_gamma_ev": 5.371, "failures": [], "structure_from_the_learned_potential": {"cubic_cell_side_angstrom": 10.743, "positions_angstrom": {"Hf": [[9.344, 6.436, 7.67], [2.186, 1.877, 8.453], [6.449, 1.46, 6.936], [5.238, 3.254, 9.804], [1.885, 5.967, 3.945], [5.397, 7.266, 4.86], [10.278, 10.526, 2.09], [1.57, 3.106, 5.423], [4.398, 4.587, 6.875], [3.875, 0.602, 4.829], [9.104, 1.19, 4.634], [5.11, 0.249, 1.796], [5.518, 7.968, 0.987], [0.487, 7.542, 0.937], [7.644, 0.881, 9.75], [9.868, 3.005, 7.685], [7.822, 2.613, 1.725], [8.202, 9.317, 6.502], [9.639, 7.477, 4.001], [5.212, 6.956, 8.644], [3.253, 5.652, 1.009], [6.821, 5.619, 2.505]], "O": [[0.981, 8.961, 10.261], [9.721, 8.559, 2.095], [0.721, 7.491, 4.852], [0.589, 6.531, 7.72], [8.459, 4.619, 1.564], [2.891, 2.233, 4.141], [0.028, 6.221, 2.632], [8.487, 5.733, 3.892], [8.872, 10.113, 10.213], [3.469, 1.261, 1.322], [1.725, 3.2, 9.925], [8.892, 2.042, 0.01], [7.114, 6.726, 0.682], [4.279, 6.843, 10.432], [2.918, 4.683, 5.484], [2.112, 1.276, 6.414], [0.147, 1.354, 8.662], [5.496, 6.341, 6.662], [4.038, 8.424, 7.765], [3.833, 3.016, 8.063], [6.424, 8.804, 5.595], [8.835, 7.338, 5.982], [8.135, 2.016, 8.032], [0.085, 0.407, 3.9], [4.849, 6.426, 2.162], [6.434, 1.367, 0.695], [8.331, 3.039, 3.979], [6.125, 3.704, 2.317], [3.36, 7.322, 4.757], [8.839, 9.349, 4.418], [5.964, 5.377, 4.408], [0.535, 4.54, 4.515], [5.719, 1.394, 8.968], [7.576, 6.544, 8.796], [7.042, 3.693, 10.38], [4.104, 3.874, 0.544], [7.314, 0.558, 5.36], [8.416, 0.699, 2.678], [6.015, 3.318, 6.267], [3.082, 0.256, 9.283], [3.925, 9.336, 1.184], [1.169, 3.585, 7.401], [5.971, 8.651, 9.719], [1.364, 9.484, 2.066], [2.462, 9.976, 4.703], [2.748, 4.567, 2.681], [5.214, 1.426, 3.415], [8.855, 4.616, 6.767], [6.604, 9.591, 1.554], [5.379, 4.894, 8.732], [9.659, 6.95, 10.502], [9.196, 8.531, 8.201], [9.683, 10.69, 6.447], [4.774, 9.748, 3.622], [9.944, 4.457, 9.178], [2.298, 7.114, 2.205], [7.044, 10.339, 7.94], [1.207, 9.302, 7.361], [6.724, 7.659, 3.265], [0.556, 0.682, 0.612], [4.734, 0.44, 6.62], [10.326, 2.393, 5.758], [3.145, 5.948, 7.952], [10.234, 2.769, 2.053], [1.53, 5.965, 10.731]], "Sc": [[4.05, 2.975, 2.494], [0.088, 2.53, 0.175], [4.8, 10.114, 8.433], [8.136, 8.222, 10.028], [9.905, 4.413, 3.064], [0.879, 10.511, 5.817], [2.288, 10.41, 0.406], [8.304, 5.248, 10.359], [2.931, 8.814, 3.141], [1.432, 5.087, 8.894], [10.65, 9.895, 8.847], [7.009, 9.625, 3.642], [2.197, 7.618, 6.939], [7.512, 4.41, 5.274]]}}, "structure_relaxed_by_dft": {"cubic_cell_side_angstrom": 10.721, "positions_angstrom": {"Hf": [[9.332, 6.436, 7.661], [2.179, 1.867, 8.416], [6.433, 1.458, 6.932], [5.199, 3.248, 9.776], [1.871, 5.96, 3.952], [5.386, 7.263, 4.829], [10.252, 10.512, 2.057], [1.556, 3.102, 5.407], [4.405, 4.576, 6.841], [3.864, 0.592, 4.825], [9.09, 1.172, 4.622], [5.093, 0.244, 1.795], [5.501, 7.958, 0.967], [0.481, 7.515, 0.93], [7.626, 0.898, 9.74], [9.844, 3.003, 7.659], [7.79, 2.597, 1.741], [8.183, 9.305, 6.498], [9.591, 7.469, 3.973], [5.216, 6.927, 8.621], [3.243, 5.655, 1.027], [6.815, 5.616, 2.499]], "O": [[0.979, 8.93, 10.236], [9.674, 8.547, 2.071], [0.705, 7.515, 4.812], [0.597, 6.507, 7.689], [8.433, 4.596, 1.555], [2.908, 2.238, 4.14], [0.009, 6.21, 2.62], [8.465, 5.705, 3.886], [8.866, 10.107, 10.212], [3.452, 1.259, 1.336], [1.749, 3.187, 9.898], [8.874, 2.042, 0.035], [7.096, 6.703, 0.682], [4.289, 6.802, 10.417], [2.898, 4.68, 5.48], [2.098, 1.263, 6.383], [0.144, 1.363, 8.648], [5.484, 6.337, 6.634], [4.032, 8.402, 7.744], [3.829, 3.008, 8.029], [6.416, 8.784, 5.593], [8.828, 7.331, 5.967], [8.115, 2.023, 8.018], [0.085, 0.4, 3.879], [4.834, 6.468, 2.204], [6.407, 1.364, 0.7], [8.312, 3.026, 3.961], [6.102, 3.705, 2.313], [3.34, 7.309, 4.761], [8.831, 9.356, 4.418], [5.939, 5.365, 4.397], [0.517, 4.542, 4.513], [5.701, 1.387, 8.956], [7.545, 6.536, 8.778], [7.015, 3.656, 10.345], [4.097, 3.883, 0.557], [7.301, 0.549, 5.366], [8.391, 0.691, 2.673], [6.01, 3.307, 6.246], [3.077, 0.255, 9.263], [3.911, 9.312, 1.176], [1.168, 3.571, 7.382], [5.96, 8.635, 9.694], [1.341, 9.461, 2.051], [2.454, 9.951, 4.684], [2.745, 4.567, 2.697], [5.225, 1.406, 3.418], [8.844, 4.619, 6.754], [6.593, 9.57, 1.541], [5.382, 4.875, 8.696], [9.635, 6.922, 10.464], [9.176, 8.516, 8.199], [9.664, 10.679, 6.441], [4.766, 9.705, 3.619], [9.937, 4.431, 9.175], [2.275, 7.098, 2.201], [7.039, 10.327, 7.938], [1.207, 9.28, 7.351], [6.783, 7.638, 3.281], [0.56, 0.683, 0.578], [4.719, 0.435, 6.613], [10.294, 2.395, 5.736], [3.154, 5.929, 7.943], [10.239, 2.747, 2.056], [1.529, 5.945, 10.713]], "Sc": [[4.047, 2.982, 2.503], [0.091, 2.542, 0.161], [4.791, 10.088, 8.421], [8.126, 8.214, 10.033], [9.882, 4.391, 3.055], [0.87, 10.457, 5.788], [2.287, 10.392, 0.401], [8.275, 5.214, 10.328], [2.907, 8.787, 3.136], [1.446, 5.073, 8.871], [10.63, 9.889, 8.838], [7.009, 9.615, 3.629], [2.215, 7.603, 6.933], [7.5, 4.405, 5.263]]}}, "run_times": ["melt and quench on the learned potential PET-MAD-S 1.6 (with VASP's single points, to correct its pressure), 6 runs (101 atoms): 5,157 to 11,955 s each on 4 vCPUs (AMD EPYC, Intel Xeon).", "r²SCAN+rVV10 relaxation in VASP, 6 runs (101 atoms): 387 to 2,012 s each on 16 vCPUs (AMD EPYC, Intel Xeon).", "r²SCAN response to a field in VASP, 4 runs (101 atoms): 1,565 to 1,963 s each on 16 vCPUs (AMD EPYC, Intel Xeon).", "r²SCAN+rVV10 force constants in VASP, 4 runs (101 atoms): 665 to 1,001 s each on 16 vCPUs (AMD EPYC, Intel Xeon).", "r²SCAN+rVV10 elastic constants in VASP, 5 runs (101 atoms): 1,140 to 2,588 s each on 16 vCPUs (AMD EPYC, Intel Xeon).", "HSE06 levels in VASP, 4 runs (101 atoms): 176 to 278 s each on 16 vCPUs (AMD EPYC).", "r²SCAN optical spectrum in VASP, 4 runs (101 atoms): 518 to 976 s each on 16 vCPUs (AMD EPYC).", "r²SCAN+rVV10 elastic constants in VASP, with no result: 953 s on 16 vCPUs (AMD EPYC)."]}